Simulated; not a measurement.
{"formula": "LaCl2F", "space_group": "C2/c", "property": "effective masses", "method": {"name": "r²SCAN without spin–orbit coupling or phonons, as the bare bands' conductivity masses, averaged over each edge's carriers at 300 K", "program": "The DFT code and BoltzTraP2 26.3.1"}, "notes": ["A carrier's mass is the harmonic mean over directions.", "The distance to the next band is the least at one k-point, among the states within 0.1 eV of the edge.", "A density-of-states mass gives the effective density of states at 300 K, and can lie under the conductivity mass where a band isn't parabolic.", "Values are capped at 50 mₑ. A heavier mass is only rough, and the interpolation's noise can make it far too light.", "Coordinates of k are in the reciprocal axes of the conventional cell.", "The remaining notes are on the crystal's structure and ground state.", "The gap of a halide in r²SCAN is typically 25 to 35% too narrow, by our tests."], "caution": "Some of these results are doubtful; see the notes after them.", "structure": {"cell": {"a": 9.294, "b": 6.12, "c": 7.2, "beta": 109.76}, "sites": [["La", "4e", 0, 0.2336, 0.25], ["Cl", "8f", 0.1903, 0.4713, 0.6072], ["F", "4a", 0, 0, 0]], "relaxed_in": "r²SCAN", "starting_structure": "a calculated one, made by putting other elements into a structure from the Materials Project or the Crystallography Open Database and relaxing it with the learned potential PET-OMat"}, "values": {"electron_mass_mₑ": 27, "electron_masses_by_direction_mₑ": {"at 3° from a": 16, "along b": 29, "at 3° from the normal to the ab plane": "over 50"}, "electron_density_of_states_mass_mₑ": 22, "effective_density_of_conduction_states_at_300_K_per_cm3": 2.6e+21, "conduction_bottom_at": "Γ", "distance_to_the_next_conduction_band_eV": 0.0, "hole_mass_mₑ": 2.7, "hole_masses_by_direction_mₑ": {"at 5° from c": 1.1, "at 5° from the normal to the bc plane": 8.5, "along b": 16}, "hole_density_of_states_mass_mₑ": 6.9, "effective_density_of_valence_states_at_300_K_per_cm3": 4.5e+20, "valence_top_at": "near k = (0.4, 0, −0.07)", "distance_to_the_next_valence_band_eV": 0.04}, "ground_state": {"method": "r²SCAN", "program": "dft", "energy_above_hull_meV_per_atom": 20, "magnetic_order": "none"}, "notes_on_the_results": {"notes": ["Electrons, whose edge lies at Γ: 15.5 mₑ at 3° from a, 28.9 along b and 87 at 3° from the normal to the ab plane, with a harmonic mean of 27.1. Their density-of-states mass, with all bands and valleys, is 22.1 mₑ. At the edge's own wavevector, the next band lies 0.06 eV higher. Among the states within 0.1 eV of the edge, that vertical distance falls to zero.", "HSE06 puts the conduction bottom near k = (0.33, 0, 0.17), so the electrons' masses may differ from these."], "on_the_method": {"known_error": "We have no test on bands as narrow as its electrons', whose masses depend strongly on the functional, and whose real carriers often hop as small polarons, while in our tests the holes' masses of nine semiconductors were 13% off HSE06's."}}, "run_times": {"this_property": ["r²SCAN single point with band energies, 2 runs (8 atoms, 48 k-points): 5 s (bands at 1 k-point) and 12 s (bands at 82 k-points) on 4 vCPUs (AMD EPYC).", "r²SCAN single point with band energies, 4 runs (8 atoms, 48 k-points): from 7 s (bands at 279 k-points) to 10 s (bands at 320 k-points) on 16 vCPUs (AMD EPYC), summing to 32 s.", "BoltzTraP2, band interpolation and Boltzmann transport (8 atoms, 16 bands, 591 irreducible k-points): 14 s on 4 vCPUs (AMD EPYC).", "Together these used 11 vCPU-minutes."]}}